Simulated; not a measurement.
{"formula": "SrLa2GaN", "space_group": "P4/mmm", "property": "electric field gradients and quadrupole couplings", "method": {"name": "r²SCAN+rVV10", "program": "dft", "known_error": "In our tests on 74 crystals, 83 quadrupole couplings of various elements lay typically 10% from the measured ones, and within 25% four times in five, though small ones can be far off."}, "notes": ["The gradients are for atoms at rest. Vzz is the tensor's principal value of largest size. A coupling is the size of eQVzz/h, for the isotope's tabulated quadrupole moment Q (Stone, IAEA, INDC(NDS)-0833, 2021)."], "caution": "Some of these results are doubtful; see the notes after them.", "values": {"sites": {"Sr": {"Vzz_1e21_V_per_m2": -13.0, "asymmetry": 0.0, "isotope": "87Sr", "quadrupole_coupling_size_MHz": 95.7, "highest_NQR_line_MHz": 16.0}, "La": {"Vzz_1e21_V_per_m2": -29.9, "asymmetry": 0.1, "isotope": "139La", "quadrupole_coupling_size_MHz": 149, "highest_NQR_line_MHz": 31.8}, "Ga": {"Vzz_1e21_V_per_m2": 1.52, "asymmetry": 0.0, "Vzz_axis": "along c", "isotope": "69Ga", "quadrupole_coupling_size_MHz": 6.27, "highest_NQR_line_MHz": 3.13}, "N": {"Vzz_1e21_V_per_m2": 1.47, "asymmetry": 0.0, "isotope": "14N", "quadrupole_coupling_size_MHz": 0.726, "highest_NQR_line_MHz": 0.545}}}, "structure": {"cell": {"a": 5.056, "c": 5.131}, "sites": [["Sr", "1a", 0, 0, 0], ["La", "2e", 0, 0.5, 0.5], ["Ga", "1c", 0.5, 0.5, 0], ["N", "1b", 0, 0, 0.5]], "relaxed_in": "r²SCAN+rVV10", "starting_structure": "a calculated one from the Alexandria database"}, "ground_state": {"method": "r²SCAN+rVV10", "program": "dft", "energy_above_hull_meV_per_atom": 54, "magnetic_order": "none"}, "notes_on_the_results": {"notes": ["By Löwdin's projections, Ga's p orbital along the axis of Vzz holds 0.78 electrons, and the two across it 0.86 each on average. These counts move charge from anions to cations, so they compare only between sites with like neighbours, and to about 0.03 electron. In our tests an imbalance of under 0.2 electron followed the gradient poorly.", "At Sr, La and N, a coarser mesh of k-points may change the gradient by up to a quarter, or by 0.04 × 10²¹ V/m² where it is small."]}, "run_times": {"this_property": ["r²SCAN+rVV10 single point with electric field gradients (5 atoms, 2,816 k-points): 12 s on 16 vCPUs (AMD EPYC).", "r²SCAN+rVV10 single point with electric field gradients (5 atoms, 1,400 k-points): 18 s on 4 vCPUs (Intel Xeon).", "r²SCAN+rVV10 single point (5 atoms, 686 k-points): 12 s on 4 vCPUs (Intel Xeon).", "Together these used 5.2 vCPU-minutes."]}}